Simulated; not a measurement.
{"material": "Au(001) on C-ended MoC(0001) (tungsten carbide structure)", "family": "metal films on conducting carbides and nitrides", "design": {"metal": "Au(001)", "substrate": "MoC(0001):C"}, "interface": "Au(001) on C-ended MoC(0001) (tungsten carbide structure)", "metal_structure": "fcc", "model": "A clean film on a clean face, at 0 K. It is strained to a common cell with at least six of its atoms to a layer, and never to a smaller one or a multiple of that, even where the two lattices match, so it usually meets the face at many different sites. The work of adhesion is the work to part them, or twice the metal's surface energy if that is less. The contact angle follows from it by the Young–Dupré equation.", "method": "r²SCAN+rVV10 with PAW at 450 eV, in the DFT code. The learned potential PET-MAD searched for the face's reconstruction and the film's placing, and DFT relaxed the lowest that it found, with the ceramic's lower half held and the film's outer layers rigid. There is no dipole correction. The metal's surface energy is for the film's own strain, by r²SCAN+rVV10, with its own PAW datasets and a smooth cutoff centred on 420 eV. The crystal was strained in the plane as the film is, and its planes' spacing was relaxed. A slab of eight such planes, with one cell in the plane and so no room to reconstruct, was relaxed, and counted from that crystal. With no strain that method gives 1.38 J/m², against 1.39 at 450 eV in the DFT code. Each material's crystal, the ceramic's surface energy and an insulator's band edges were calculated once beforehand, and aren't among this design's timed runs. The crystals and edges are from the DFT code, and a surface energy whose method isn't given above is from the DFT code.", "check_against_measurements": {"summary": "The work of adhesion was compared with published wetting, mostly read at second hand (Samsonov 1980, Xiao 1996, Nicholas 1998, Frage 2002, and others). Nearly all is of liquid drops, whose works were divided by 0.78, the median ratio of the liquids' measured tensions to the calculated surface energies. Only six pairs on these crystals were scored, too few for a verdict. Changes between Ag, Cu, Co and Ni on TiN were 0.89 J/m² off, against 1.68 for predicting none. The one change of substrate was 2.7 J/m² off, against a single doubtful angle for Co on ZrN, so the least change is supported only for a change of metal. On TiN and TiC, Ag, Cu, Co and Sn came out 0.5 to 1.2 J/m² too high. Pairs that reacted in the laboratory or were disputed were left out, though some are allowed here, such as Co on TiC. The angle was not scored, and the height is unchecked. Those six are all on the rock salt structure. Two that were found later, Cu on Mo₂C and Ag on Ti₂SnC, were missed by 0.1 and 0.2 J/m². The second was calculated to wet fully, so its value is just twice silver's surface energy. The other structures are unchecked, as are films of Sb, Bi and compounds.", "properties": {"work of adhesion": {"bar": "missed, with an error in a change of 1.30 J/m² where at most 0.45 was allowed, on 4 independent changes where 8 were needed", "least_change_taken_as_resolved": "1.5 J/m²"}}}, "warnings": ["This face's ending names its highest atoms, or an ionic crystal's highest cation, which needn't make up its whole outer plane."], "caution": "Some of these results are doubtful; see the notes after them.", "work_of_adhesion_J_per_m2": 2.58, "work_to_part_J_per_m2": 2.58, "work_to_part_before_sides_relax_J_per_m2": 3.05, "work_to_part_by_PET_MAD_J_per_m2": 2.79, "given_back_as_sides_relax_J_per_m2": {"film": 0.21, "ceramic": 0.27}, "contact_angle_degrees": 19, "metal_surface_energy_J_per_m2": 1.33, "ceramic_surface_energy_mean_of_both_faces_J_per_m2": 5.04, "first_layer_above_highest_ceramic_atom_angstrom": 1.71, "first_layer_to_nearest_ceramic_atom": {"Au–Mo": {"least_angstrom": 2.87, "mean_angstrom": 3.03, "film_atoms": 11, "film_atoms_near_the_least": 9, "near_means_within_angstrom": 0.35}, "Au–C": {"least_angstrom": 2.06, "mean_angstrom": 2.15, "film_atoms": 11, "film_atoms_near_the_least": 11, "near_means_within_angstrom": 0.35}}, "in_the_top_angstrom_of_a_cell_of_the_bare_face": "1 C", "area_angstrom2": 87.8, "film_principal_strains": [0.0023, -0.0531], "angle_as_laid_between_film_shortest_in_plane_bond_and_face_shortest_repeat_degrees": 13.9, "k_mesh": [3, 3, 1], "crystals": ["MoC is indexed in P-6m2, with a = 2.906 Å, c = 2.815 Å, as DFT relaxed it. It started from the Materials Project's entry mp-2305, which PET-MAD relaxed first."], "structure_relaxed_by_PET_MAD": {"cell_angstrom": [[-8.718, 0.0, 0.0], [2.906, -10.067, 0.0], [0.0, 0.0, 26.412]], "elements": ["Mo", "Mo", "Mo", "Mo", "Mo", "Mo", "Mo", "Mo", "Mo", "Mo", "Mo", "Mo", "C", "C", "C", "C", "C", "C", "C", "C", "C", "C", "C", "C", "Mo", "Mo", "Mo", "Mo", "Mo", "Mo", "Mo", "Mo", "Mo", "Mo", "Mo", "Mo", "C", "C", "C", "C", "C", "C", "C", "C", "C", "C", "C", "C", "Mo", "Mo", "Mo", "Mo", "Mo", "Mo", "Mo", "Mo", "Mo", "Mo", "Mo", "Mo", "C", "C", "C", "C", "C", "C", "C", "C", "C", "C", "C", "C", "Au", "Au", "Au", "Au", "Au", "Au", "Au", "Au", "Au", "Au", "Au", "Au", "Au", "Au", "Au", "Au", "Au", "Au", "Au", "Au", "Au", "Au", "Au", "Au", "Au", "Au", "Au", "Au", "Au", "Au", "Au", "Au", "Au", "Au", "Au", "Au", "Au", "Au", "Au", "Au", "Au", "Au", "Au", "Au"], "positions_angstrom": [[-4.359, -7.55, 5.5], [-5.812, -5.033, 5.5], [-7.265, -2.516, 5.5], [-1.453, -7.55, 5.5], [-2.906, -5.033, 5.5], [-4.359, -2.516, 5.5], [-2.906, -10.066, 5.5], [1.453, -7.55, 5.5], [0.0, -5.033, 5.5], [-1.453, -2.516, 5.5], [0.0, -10.066, 5.5], [-5.812, -10.066, 5.5], [-4.359, -5.872, 6.826], [-5.812, -3.356, 6.826], [-7.265, -0.839, 6.826], [-1.453, -5.872, 6.826], [-2.906, -3.356, 6.826], [-4.359, -0.839, 6.826], [-2.906, -8.389, 6.826], [1.453, -5.872, 6.826], [0.0, -3.356, 6.826], [-1.453, -0.839, 6.826], [0.0, -8.389, 6.826], [-5.812, -8.389, 6.826], [-4.359, -7.55, 8.279], [-5.812, -5.033, 8.279], [-7.265, -2.517, 8.279], [-1.453, -7.55, 8.279], [-2.906, -5.033, 8.279], [-4.359, -2.517, 8.279], [-5.812, 0.0, 8.279], [1.453, -7.55, 8.279], [0.0, -5.033, 8.279], [-1.453, -2.517, 8.279], [-2.906, 0.0, 8.279], [0.0, 0.0, 8.279], [-4.357, -5.865, 9.633], [-5.813, -3.346, 9.653], [-7.259, -0.843, 9.644], [-1.457, -5.866, 9.63], [-2.904, -3.343, 9.66], [-4.358, -0.85, 9.639], [-2.904, -8.39, 9.63], [1.452, -5.869, 9.628], [-0.002, -3.349, 9.66], [-1.455, -0.846, 9.645], [-0.0, -8.393, 9.624], [-5.806, -8.386, 9.626], [-4.352, -7.534, 11.13], [-5.817, -5.039, 11.135], [-7.274, -2.505, 11.165], [-1.454, -7.546, 11.115], [-2.911, -5.029, 11.147], [-4.357, -2.518, 11.18], [-5.798, 0.009, 11.14], [1.453, -7.548, 11.107], [-0.011, -5.042, 11.127], [-1.444, -2.503, 11.186], [-2.907, 0.003, 11.138], [0.005, 0.026, 11.124], [-4.37, -5.856, 12.316], [-5.855, -3.376, 12.341], [-7.261, -0.787, 12.302], [-1.468, -5.885, 12.299], [-2.869, -3.362, 12.376], [-4.349, -0.851, 12.323], [-2.901, -8.376, 12.305], [1.434, -5.894, 12.28], [0.006, -3.404, 12.391], [-1.44, -0.781, 12.32], [0.001, -8.381, 12.281], [-5.803, -8.35, 12.294], [-4.279, -13.29, 14.048], [-7.398, -5.914, 14.319], [-5.744, -8.23, 14.383], [-7.219, -10.599, 14.363], [-7.314, -13.279, 14.141], [-7.384, -16.009, 14.369], [-8.771, -8.379, 14.317], [-10.147, -12.206, 14.05], [-1.586, -15.715, 14.358], [-11.563, -8.385, 14.372], [-4.291, -10.659, 14.335], [-2.764, -13.381, 16.436], [-3.487, -16.137, 16.779], [-3.799, -6.991, 16.705], [-4.625, -9.729, 16.817], [-5.487, -12.499, 16.462], [-6.14, -15.209, 16.694], [-7.29, -8.889, 16.705], [-8.188, -11.64, 16.702], [-8.836, -14.321, 16.417], [-9.923, -7.932, 16.75], [-10.747, -10.663, 16.32], [-4.477, -14.354, 18.862], [-8.176, -7.032, 18.862], [-5.534, -7.948, 18.862], [-6.326, -10.693, 18.862], [-7.119, -13.438, 18.862], [-7.911, -16.184, 18.862], [-8.968, -9.778, 18.862], [-9.76, -12.523, 18.862], [-1.835, -15.269, 18.862], [-11.61, -8.863, 18.862], [-3.684, -11.608, 18.862], [-2.76, -13.438, 20.912], [-3.552, -16.184, 20.912], [-3.816, -7.032, 20.912], [-4.609, -9.778, 20.912], [-5.402, -12.523, 20.912], [-6.194, -15.269, 20.912], [-7.251, -8.863, 20.912], [-8.043, -11.608, 20.912], [-8.836, -14.354, 20.912], [-9.893, -7.948, 20.912], [-10.685, -10.693, 20.912]]}, "structure_relaxed_by_DFT": {"cell_angstrom": [[-8.718, 0.0, 0.0], [2.906, -10.067, 0.0], [0.0, 0.0, 26.412]], "elements": ["Mo", "Mo", "Mo", "Mo", "Mo", "Mo", "Mo", "Mo", "Mo", "Mo", "Mo", "Mo", "C", "C", "C", "C", "C", "C", "C", "C", "C", "C", "C", "C", "Mo", "Mo", "Mo", "Mo", "Mo", "Mo", "Mo", "Mo", "Mo", "Mo", "Mo", "Mo", "C", "C", "C", "C", "C", "C", "C", "C", "C", "C", "C", "C", "Mo", "Mo", "Mo", "Mo", "Mo", "Mo", "Mo", "Mo", "Mo", "Mo", "Mo", "Mo", "C", "C", "C", "C", "C", "C", "C", "C", "C", "C", "C", "C", "Au", "Au", "Au", "Au", "Au", "Au", "Au", "Au", "Au", "Au", "Au", "Au", "Au", "Au", "Au", "Au", "Au", "Au", "Au", "Au", "Au", "Au", "Au", "Au", "Au", "Au", "Au", "Au", "Au", "Au", "Au", "Au", "Au", "Au", "Au", "Au", "Au", "Au", "Au", "Au", "Au", "Au", "Au", "Au"], "positions_angstrom": [[-4.359, -7.55, 5.5], [-5.812, -5.033, 5.5], [-7.265, -2.516, 5.5], [-1.453, -7.55, 5.5], [-2.906, -5.033, 5.5], [-4.359, -2.516, 5.5], [-2.906, -10.066, 5.5], [1.453, -7.55, 5.5], [0.0, -5.033, 5.5], [-1.453, -2.516, 5.5], [0.0, -10.066, 5.5], [-5.812, -10.066, 5.5], [-4.359, -5.872, 6.826], [-5.812, -3.356, 6.826], [-7.265, -0.839, 6.826], [-1.453, -5.872, 6.826], [-2.906, -3.356, 6.826], [-4.359, -0.839, 6.826], [-2.906, -8.389, 6.826], [1.453, -5.872, 6.826], [0.0, -3.356, 6.826], [-1.453, -0.839, 6.826], [0.0, -8.389, 6.826], [-5.812, -8.389, 6.826], [-4.359, -7.55, 8.279], [-5.812, -5.033, 8.279], [-7.265, -2.517, 8.279], [-1.453, -7.55, 8.279], [-2.906, -5.033, 8.279], [-4.359, -2.517, 8.279], [-5.812, 0.0, 8.279], [1.453, -7.55, 8.279], [0.0, -5.033, 8.279], [-1.453, -2.517, 8.279], [-2.906, 0.0, 8.279], [0.0, 0.0, 8.279], [-4.351, -5.866, 9.636], [-5.806, -3.353, 9.64], [-7.27, -0.84, 9.639], [-1.451, -5.868, 9.636], [-2.905, -3.354, 9.646], [-4.362, -0.837, 9.647], [-2.912, -8.393, 9.631], [1.458, -5.868, 9.627], [-0.002, -3.361, 9.638], [-1.461, -0.834, 9.643], [-0.004, -8.393, 9.624], [-5.809, -8.391, 9.63], [-4.366, -7.541, 11.129], [-5.811, -5.033, 11.104], [-7.263, -2.524, 11.12], [-1.451, -7.54, 11.099], [-2.89, -5.024, 11.13], [-4.352, -2.522, 11.128], [-5.808, 0.007, 11.138], [1.45, -7.558, 11.094], [0.001, -5.03, 11.135], [-1.446, -2.512, 11.12], [-2.911, 0.008, 11.161], [-0.001, 0.016, 11.134], [-4.354, -5.848, 12.292], [-5.806, -3.373, 12.324], [-7.269, -0.848, 12.277], [-1.426, -5.903, 12.339], [-2.873, -3.344, 12.356], [-4.354, -0.853, 12.328], [-2.905, -8.352, 12.278], [1.45, -5.913, 12.274], [0.003, -3.345, 12.317], [-1.432, -0.846, 12.311], [-0.005, -8.34, 12.291], [-5.84, -8.355, 12.324], [-4.478, -12.961, 13.994], [-8.457, -5.797, 14.008], [-5.834, -7.483, 14.265], [-6.218, -10.117, 14.023], [-7.258, -12.691, 14.002], [-8.424, -15.253, 14.0], [-9.008, -9.227, 14.133], [-10.021, -12.305, 13.997], [-2.532, -14.939, 13.946], [-11.6, -7.856, 14.284], [-3.345, -10.439, 14.051], [-2.964, -12.727, 16.265], [-3.847, -15.528, 16.263], [-4.047, -6.291, 16.288], [-4.753, -9.113, 16.292], [-5.598, -11.783, 16.265], [-6.416, -14.424, 16.188], [-7.48, -8.27, 16.309], [-8.247, -11.009, 16.148], [-9.077, -13.672, 16.253], [-9.952, -7.064, 16.251], [-10.772, -9.915, 16.346], [-4.665, -13.638, 18.427], [-8.364, -6.316, 18.427], [-5.722, -7.232, 18.427], [-6.514, -9.977, 18.427], [-7.307, -12.722, 18.427], [-8.099, -15.468, 18.427], [-9.156, -9.062, 18.427], [-9.948, -11.807, 18.427], [-2.023, -14.553, 18.427], [-11.798, -8.147, 18.427], [-3.872, -10.892, 18.427], [-2.948, -12.722, 20.477], [-3.74, -15.468, 20.477], [-4.004, -6.316, 20.477], [-4.797, -9.062, 20.477], [-5.59, -11.807, 20.477], [-6.382, -14.553, 20.477], [-7.439, -8.147, 20.477], [-8.231, -10.892, 20.477], [-9.024, -13.638, 20.477], [-10.081, -7.232, 20.477], [-10.873, -9.977, 20.477]]}, "notes_on_the_results": {"warnings": ["To fit the cell, the film's area is reduced by over 5%. The metal's surface energy is that strained film's. The comparison with measurements used unstrained ones, so it doesn't test this one.", "The work to part, the contact angle and any cap on the work of adhesion are the strained film's too. A thick film or a drop would shed the strain, and its values would need a less strained cell."]}, "run_times": ["search of a film's placings with PET-MAD (116 atoms): 109 s on 16 vCPUs (AMD EPYC).", "r²SCAN+rVV10 relaxation of a slab, 5 runs (44 to 116 atoms): 75 to 2,569 s each on 16 vCPUs (AMD EPYC).", "r²SCAN+rVV10 relaxation of a metal's crystal and slab, 2 runs (8 atoms): 34 to 43 s each on 16 vCPUs (Intel Xeon)."]}